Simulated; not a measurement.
{"formula": "BaW2TeO9", "space_group": "P2_1", "property": "point defect", "of": {"defect": "Sb on Te's site"}, "method": {"name": "HSE06 supercell at one k-point, with the atoms held where r²SCAN left them after a search in PBEsol, and corrected for its size", "program": "VASP 6.6.1, with our DFT code for the band gap and the permittivities, and pydefect 0.10.1 for the correction"}, "notes": ["Charges from +1 to −1 were calculated, in a supercell of 104 atoms whose images lie 11.6 Å apart. There, at one mean-value k-point, away from Γ, VASP relaxed nine defect structures with PBEsol, and then, with r²SCAN, the best at each charge that the defect held. A relaxation stops, often at its first step in the second functional, once it is predicted to gain under 4 meV more in the first or 8 meV in the second, and that gain is counted. One that runs out of steps may have up to 50 meV left. The size correction (after Kumagai and Oba) uses a static permittivity of 13 to 23 by axis.", "Only the nearest neighbours are listed, so longer bonds may be left out.", "In such a compound of W, HSE06's gap may be too wide as well as too narrow, and the levels' depths err with it.", "The remaining notes are on the crystal's structure and ground state.", "A real form can lie above another if it is made at high pressure or temperature. DFT can also misrank two forms, as r²SCAN puts rutile above anatase, and hcp Co above bcc.", "In a wide-gap oxide of Ti, V, Nb, Ta, Mo or W, the gap in r²SCAN is typically 0 to 15% below the measured edge of absorption, by our tests."], "caution": "The crystal's structure or ground state is in some doubt; see the notes after the results.", "values": {"host_band_gap_eV": 4.61, "stable_charges": [1, -1], "transition_levels": [{"charges": "+1/-1", "above_valence_band_eV": 1.81, "below_conduction_band_eV": 2.8}]}, "structure": {"cell": {"a": 5.518, "b": 7.471, "c": 8.914, "beta": 90.38}, "sites": [["Ba", "2a", 0.2339, 0, 0.4372], ["W", "2a", 0.2797, 0.5201, 0.2638], ["W", "2a", 0.2777, 0.6985, 0.8243], ["Te", "2a", 0.1231, 0.2588, 0.9134], ["O", "2a", 0.0117, 0.144, 0.7037], ["O", "2a", 0.0399, 0.4813, 0.8289], ["O", "2a", 0.0494, 0.3413, 0.1254], ["O", "2a", 0.2074, 0.6779, 0.0564], ["O", "2a", 0.2123, 0.7195, 0.6314], ["O", "2a", 0.2692, 0.3719, 0.416], ["O", "2a", 0.4668, 0.9047, 0.8562], ["O", "2a", 0.4826, 0.0463, 0.1712], ["O", "2a", 0.478, 0.6844, 0.3334]], "relaxed_in": "r²SCAN", "starting_structure": "a measured one from the Crystallography Open Database"}, "ground_state": {"method": "r²SCAN", "program": "our DFT code", "energy_above_hull_meV_per_atom": 8, "magnetic_order": "none"}, "notes_on_the_results": {"notes": ["VASP then ran HSE06 on four of the defect's structures and on the perfect cell, with the atoms held. Those are the states that were stable in r²SCAN or might become so, and the hybrid hasn't tested any other charge. The valence-band top is the perfect cell's highest level, moved by r²SCAN's step from its k-point to the true top, and the gap of 4.6 eV is HSE06's by our DFT code. These values leave out spin–orbit coupling, which narrows the ground state's gap by 0.08 eV.", "As the Fermi level rises through the gap, the defect's charge goes from +1 to −1. (+1/−1) lies 1.81 eV above the valence-band top and 2.80 eV below the conduction-band bottom. It takes more than one electron at once (negative U), and there the charge 0 lies 0.31 eV higher.", "Counting from the valence-band top, the study from r²SCAN's energies, in the same gap, has (+1/−1) at 1.72 eV.", "At a charge of −1, it has 4 O at 2.00 to 2.29 Å, where Te had 4 O at 1.88 to 2.14 Å. At a charge of +1, it has 5 O at 1.89 to 2.01 Å, where Te had 4 O at 1.88 to 2.14 Å, and lies 0.3 Å off the site, and one O atom has moved 1.2 Å towards the defect's site.", "The remaining notes are on the crystal's structure and ground state.", "The crystal lies 8 meV per atom above another structure of this formula, in space group Pnma."], "on_the_method": {"known_error": "Twenty donors' levels were 0.13 eV from measured ones on average, but the eight deeper than 0.1 eV were 0.3 off and the worst 1.2."}}, "run_times": {"this_property": ["Our DFT code, HSE06 single point with band energies (26 atoms, 16 k-points, bands at 5 k-points): 3.2 min on 16 vCPUs (AMD EPYC).", "Our DFT code, r²SCAN single point with band energies (26 atoms, 48 k-points, bands at 4 k-points): 15 s on 16 vCPUs (AMD EPYC).", "Our DFT code, r²SCAN DFPT Γ-point phonons, permittivity and Born charges with their ground state (26 atoms, 24 k-points, further k-points of its own for the field's response): 88 s on 16 vCPUs (AMD EPYC).", "pydefect, finite-size charge corrections, 17 runs: 2 to 5 s each on 4 vCPUs (AMD EPYC), summing to 49 s.", "Its runs, timed or not, include those on the perfect crystal, and the semilocal search for the defect's structures."]}}